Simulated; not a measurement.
{"formula": "BaCaMgBi2", "space_group": "Cmc2_1", "property": "spin–orbit splittings at the band edges", "method": {"name": "r²SCAN with spin–orbit coupling", "program": "dft", "known_error": "In our tests on 11 semiconductors with no atom heavier than tellurium, r²SCAN's split-off energies were typically 5% under the measured ones (in Carrier and Wei, arXiv:cond-mat/0403409), while its gaps are usually too narrow, and its spin splittings have had only one test against measurement (Sakano et al., arXiv:1205.3005)."}, "notes": ["The bands, and so the gap, were made self-consistent with spin–orbit coupling, with no atom moved.", "The ground state's gap with the coupling is from another run, whose band edges were sought in another way.", "Coordinates of k are in the reciprocal axes of the conventional cell.", "The remaining notes are on the crystal's structure and ground state.", "Without spin–orbit coupling, the gap in r²SCAN+rVV10 of a compound of Pb, Bi or Po can be far wider than the real one, as it is in PbTe and Bi₂Te₃.", "With spin–orbit coupling a gap in r²SCAN+rVV10 is usually too narrow, so it needn't be nearer the real one than the gap without."], "caution": "Some of these results are doubtful; see the notes after them.", "structure": {"cell": {"a": 4.859, "b": 18.966, "c": 7.509}, "sites": [["Ba", "4a", 0, 0.1978, 0], ["Ca", "4a", 0, 0.0195, 0.2917], ["Mg", "4a", 0, 0.4067, 0.1185], ["Bi", "4a", 0, 0.1655, 0.5151], ["Bi", "4a", 0, 0.4406, 0.5102]], "relaxed_in": "r²SCAN+rVV10", "starting_structure": "a calculated one from the Open Quantum Materials Database"}, "values": {"r²SCAN_gap_without_the_coupling_eV": 0.49, "r²SCAN_gap_with_the_coupling_eV": 0.07, "valence_top_at": "near k = (0.01, 0.05, 0)", "conduction_bottom_at": "zone-boundary point k = (0, 1, 0)", "valence_spin_splitting_meV": 28, "valence_spin_splitting_coefficient_α_eV_Å": 0.68, "conduction_spin_splitting_meV": 0, "conduction_spin_splitting_coefficient_α_eV_Å": 0.28}, "ground_state": {"method": "r²SCAN+rVV10", "program": "dft", "energy_above_hull_meV_per_atom": 0, "magnetic_order": "none"}, "notes_on_the_results": {"notes": ["In so narrow a gap the coupling may have inverted the bands, which this calculation doesn't check.", "Without the coupling, the valence edge at Γ has three levels within 399 meV. With it, the second pair of levels there lies 241 meV lower than the first, and the third 1.12 eV lower. The closest fit to one threefold level has a split-off energy of 956 meV. That doesn't count as a value, since levels so far apart may be unrelated, and fit by chance.", "Without the coupling, the conduction edge isn't a threefold level that lies clear of the other bands, so it gets no split-off energy.", "Spins at the valence edge: the band's two branches lie 28 meV apart. The edge lies 0.022 Å⁻¹ from Γ, where time reversal makes them meet, and 6.0 meV higher than the band there. Near Γ they part by 2αk, with a linear coefficient α of 0.68 eV Å along [0 1 0], 0.53 along [1 0 0], and next to nothing at right angles to both. The spins turn the opposite way to k as k goes round the point, in Dresselhaus's pattern. Their component along any one axis makes up at most 61% of their squared length, with each direction of k weighted by its splitting squared. Rashba's pattern makes up 1% of the spins' squared length, with the same weights.", "Spins at the conduction edge: the band's two branches lie within 1 meV of each other. Near the zone-boundary point k = (0, 1, 0) they part by 2αk, with a linear coefficient α of 0.28 eV Å along [1 0 0] and next to nothing across it. The spins keep mostly to one axis, along [0 1 0]. Their component along it makes up 100% of their squared length, with each direction of k weighted by its splitting squared. Rashba's pattern makes up 45% of the spins' squared length, with the same weights."]}, "run_times": {"this_property": ["r²SCAN single point, 2 runs (10 atoms): 16 s (36 k-points) and 23 s (144 k-points) on 4 vCPUs (AMD EPYC).", "r²SCAN single point with band energies (10 atoms, 80 k-points, bands at 102 k-points): 21 s on 16 vCPUs (AMD EPYC).", "r²SCAN single point with band energies, 2 runs (10 atoms, 80 k-points): 23 s (bands at 18 k-points) and 25 s (bands at 14 k-points) on 4 vCPUs (AMD EPYC).", "r²SCAN+SOC single point with band energies (10 atoms, 48 k-points, with a search for the band edges over many further k-points): 65 s on 16 vCPUs (AMD EPYC).", "Together these used 29 vCPU-minutes."]}}